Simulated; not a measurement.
{"formula": "SrMgAgGa2", "space_group": "Imm2", "property": "Bader charges", "method": {"name": "r²SCAN, with Bader's analysis of the density", "program": "our DFT code", "known_error": "In our tests on over 100 crystals, our DFT code's and VASP's mean charges of an element differed by 0.01 e in the median, and by about 0.3 e at most, in perchlorates, where our DFT code's match a calculation with all the electrons."}, "notes": ["Sites are numbered by element in the order of the structure's list, and are given only where an element's atoms differ by 0.05 e or more.", "A Bader charge is not an oxidation state: in a salt it's usually smaller, and in an alloy it also counts how the atoms share the space.", "Our own script averages the atoms' charges, and gives any maximum of the density on a bond between two like atoms of a non-metal or metalloid to those atoms.", "Electrons between the atoms, as in an electride, count as an atom's unless the density has a maximum there."], "structure": {"cell": {"a": 4.323, "b": 4.463, "c": 11.646}, "sites": [["Sr", "2a", 0, 0, 0], ["Mg", "2b", 0, 0.5, 0.2545], ["Ag", "2a", 0, 0, 0.6133], ["Ga", "2a", 0, 0, 0.3873], ["Ga", "2b", 0, 0.5, 0.7551]], "relaxed_in": "r²SCAN", "starting_structure": "a calculated one from the Alexandria database"}, "values": {"mean_charges_e": {"Sr": 1.37, "Mg": 1.45, "Ag": -1.21, "Ga": -0.81}, "charges_of_unlike_sites_e": {"Ga1": -1.1, "Ga2": -0.51}, "mean_basin_volumes_Å3": {"Sr": 20.1, "Mg": 7.6, "Ag": 30.7, "Ga": 27.0}}, "ground_state": {"method": "r²SCAN", "program": "our DFT code", "energy_above_hull_meV_per_atom": 69, "magnetic_order": "none"}, "run_times": {"this_property": ["Our DFT code, r²SCAN single point with Bader charges (5 atoms, 864 k-points): 33 s on 4 vCPUs (AMD EPYC)."]}}